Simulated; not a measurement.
{"formula": "Ba3Ni4Ga4", "space_group": "I-43m", "property": "orbital make-up of the electronic states", "method": {"name": "r²SCAN, with Löwdin's projections of the states", "program": "our DFT code", "known_error": "In our tests on 61 crystals, our DFT code and VASP agreed within 0.05 eV on a centre and 1 point on a share nine times in ten, but another choice of orbitals often changes a share by 10 to 60% of itself, and typically moves a centre by 0.1 eV, or by 0.3 for an early metal's d and 0.7 for a metal's p."}, "notes": ["Our DFT code projects the states on free atoms' orbitals, made orthogonal by Löwdin's method, and our own script averages over energy, so counts and shares are approximate.", "A shell's centre is the mean energy of the middle 80% of its filled states, over all its element's atoms, and its marks are the means around their 10% and 90% points. Its count includes its share of the bonds, so a formally empty shell has one too.", "Energies are from the Fermi level, and states are counted down to −12 eV, or −17 for Ba 5p, Ga 4s and Ga 4p. A shell may have gaps between its marks, so its centre is a mean and needn't be a level. Weight in a distant band can pull a mark far out, and the centre too.", "Densities of states are of both spins, and are converged to about 5%, except beside narrow peaks and in dips. Those at the Fermi level are averaged over about 0.1 eV, so beside a steep edge they take in its tail.", "The rest of the states lies in shells that aren't named, such as most elements' outer s, or in no orbital, as between the atoms. Most metals' empty p shells aren't projected on, so their neighbours' counts and shares take in part of that weight.", "The empty d shell of Ba is projected on for the shares, and not for the counts.", "The d shell of Ba is wide enough to take in part of the neighbours' states, so its weight at the Fermi level can be too high.", "These states are calculated without spin–orbit coupling, which would split Ba 5p."], "structure": {"cell": {"a": 7.724}, "sites": [["Ba", "6b", 0, 0.5, 0.5], ["Ni", "8c", 0.1176, 0.1176, 0.1176], ["Ga", "8c", 0.3048, 0.3048, 0.3048]], "relaxed_in": "r²SCAN", "starting_structure": "a calculated one from the Alexandria database"}, "values": {"filled_shells": {"Ba 5p": {"electrons_per_atom": 5.9, "centre_eV": -13.63, "lower_mark_eV": -14.1, "upper_mark_eV": -12.4}, "Ni 3d": {"electrons_per_atom": 8.9, "centre_eV": -1.76, "lower_mark_eV": -2.8, "upper_mark_eV": -0.9}, "Ga 4s": {"electrons_per_atom": 1.6, "centre_eV": -6.18, "lower_mark_eV": -7.8, "upper_mark_eV": -2.8}, "Ga 4p": {"electrons_per_atom": 2.6, "centre_eV": -2.09, "lower_mark_eV": -6.8, "upper_mark_eV": -0.3}}, "states_at_the_fermi_level_per_eV_per_atom": 0.73, "mean_states_per_eV_per_atom_in_ranges_from_the_fermi_level": {"−1.5 to 0 eV": 1.27, "−0.3 to 0 eV": 0.67, "0 to 0.3 eV": 0.58, "0 to 1.5 eV": 0.53}, "shares_at_the_fermi_level_percent": {"Ga 4p": 38, "Ni 3d": 27, "Ba 5d": 24, "Ga 4s": 2, "the rest": 9}, "states_at_the_fermi_level_per_eV_per_atom_of_its_element": {"Ba 5d": 0.64, "Ni 3d": 0.54, "Ga 4s": 0.049, "Ga 4p": 0.77}}, "ground_state": {"method": "r²SCAN", "program": "our DFT code", "energy_above_hull_meV_per_atom": 78, "magnetic_order": "none"}, "notes_on_the_results": {"notes": ["Within 1.5 eV of the Fermi level the density of states, per eV and atom and averaged over about 0.1 eV, is highest (4.02) at −1.35 eV. It stays above half of that from −1.58 to −1.23 eV, which reaches beyond those 1.5 eV. Within 1.5 eV of the Fermi level it is lowest (0.20) at +1.20 eV."]}, "run_times": {"this_property": ["Our DFT code, r²SCAN single point with density of states, 2 runs (11 atoms, 7×7×7 k-mesh, 12×12×12 k-mesh for the density of states): 44 to 49 s each on 16 vCPUs (Intel Xeon).", "Of these, the runs added for the analysis of the shells (methods run: r²SCAN) used 12 vCPU-minutes.", "Of these, the runs added for the analysis of the Fermi level (methods run: r²SCAN) used 13 vCPU-minutes.", "A calculation may also rest on runs that weren't added for it."]}}